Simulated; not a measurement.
{"material": "amorphous GaScO₃ on monolayer WSe₂", "family": "amorphous insulators on monolayer channels", "design": {"channel": "WSe2", "host": "Ga", "guest": "Sc", "share": 0.5, "nitrogen": 0}, "what": "one periodic stack of amorphous GaScO₃ and monolayer WSe₂, with two interfaces", "formula": "Ga27Sc27W12H8O85Se24", "method": "A stack is periodic, with one perfect trigonal prismatic sheet of 12 formula units between the two faces of a film of the insulator. The film was melted and quenched alone by the learned potential PET-MAD, with every mass set to 25 u, and four hydrogens on each face, which extra anions balance (two H₂O in an oxide). Restraints kept it within 21 Å, the anions apart, and each hydrogen on an anion near its face. That potential, with D3's dispersion, laid the sheet on the film and set the stack's height. Then r²SCAN+rVV10 relaxed its atoms for up to about eight steps at Γ, and r²SCAN at one other k-point lined up the sheet and the film's middle by the potentials at their atoms. The insulator's edges are medians over 6 cells of the glass alone, which PET-MAD quenched and r²SCAN relaxed. They are from PBE0 with 1/ε∞ of exact exchange, in one snapshot of PET-MAD's zero-point and 300 K vibrations. The sheet is cut from the 2H crystal, as r²SCAN+rVV10 relaxes that. Its edges are the free sheet's in HSE06, each moved as spin–orbit coupling moves r²SCAN's. The code is our DFT code, but for the crystal, the spin–orbit shifts and the glass's ε∞, which are VASP's.", "check_against_measurements": {"summary": "This method failed its check, against 20 barriers for holes by photoemission on MoS₂ and WS₂ of one or more layers. A change of insulator was 1.31 eV off (root mean square), where 0.5 was allowed and predicting no change gives 1.28. The values were 1.0 eV off, and the worst, one each of TiO₂ and ZnO, 2.5 eV. Three changes of channel on silica were 0.95 eV off, against 0.57. Six conduction edges by internal photoemission were from 0.4 eV too low to 1.4 eV too high. These figures are from before hydrogen was tethered to the anions in the melt. The channel's gap, which the barrier for electrons subtracts, is unchecked, as are the density, the permittivity and the bonds.", "properties": {}}, "caveats": ["The barriers rest on the dipoles of the film's faces, which the potential and the assumed amount of hydrogen set, and the standard errors leave that out. The potential feels no long-range field, and nothing keeps a film unpolarised. So a stack's barriers are for the film's middle, between faces whose own can differ by 2 eV. An insulator that is grown on a sheet may meet it quite differently, and its screening of the sheet's gap isn't included.", "A stack has a gap if r²SCAN gives it over 0.3 eV at its one k-point. The others are averaged in, and the mean is unsound if they are the majority.", "By our own rule, a cell is partly crystallised if its cations' strongest Bragg peak is over half a perfect crystal's. Glassy ones have 0.15 to 0.4 of it, and some lie between.", "The hybrid's gaps of these glasses can miss those of real films by about 2 eV either way. Silica's is 9.9 eV against a measured 8.9 (Afanas'ev and Stesmans, 2000).", "The quick quench leaves defects in some films, such as molecules of water, or silicon with under four anions."], "this_stack": {"electron_barrier_ev": 1.038, "hole_barrier_ev": 2.634, "r2scan_gap_at_one_k_point_ev": 2.243}, "mean_of_all_stacks": {"electron_barrier_ev": 1.047, "hole_barrier_ev": 2.621, "percent_with_a_gap": 100.0}, "partly_crystallised": false, "strongest_bragg_peak_of_the_cations": 0.169, "closest_pair_across_without_hydrogen": {"atoms": "Se–O", "angstrom": 2.93}, "hydrogens_on_no_anion": 0, "oxygens_with_two_or_more_hydrogens": 0, "quench_ps": 14.1, "structure_from_learned_potential": {"lattice_angstrom": [[11.424, 0.0, 0.0], [-5.712, 9.894, 0.0], [0.0, 0.0, 24.182]], "sites_fractional": [["W", 0.1968, 0.7025, 0.0703], ["Se", 0.8645, 0.3696, 0.9993], ["Se", 0.8628, 0.369, 0.1373], ["W", 0.3645, 0.0363, 0.0695], ["Se", 0.0318, 0.7026, 0.0006], ["Se", 0.0284, 0.7023, 0.138], ["W", 0.1959, 0.2011, 0.0695], ["Se", 0.8645, 0.8701, 0.9996], ["Se", 0.8634, 0.8699, 0.1373], ["W", 0.3633, 0.5383, 0.07], ["Se", 0.0315, 0.2041, 1.0], ["Se", 0.0293, 0.2019, 0.1377], ["W", 0.5309, 0.8694, 0.0692], ["Se", 0.197, 0.5385, 0.0016], ["Se", 0.1957, 0.5352, 0.1391], ["W", 0.5321, 0.3702, 0.0688], ["Se", 0.199, 0.0359, 0.0009], ["Se", 0.1968, 0.0353, 0.1379], ["W", 0.6973, 0.7033, 0.0683], ["Se", 0.3632, 0.3712, 0.0028], ["Se", 0.3639, 0.3688, 0.1378], ["W", 0.8634, 0.036, 0.0683], ["Se", 0.5293, 0.7025, 1.0], ["Se", 0.5318, 0.7035, 0.138], ["W", 0.6976, 0.2032, 0.0681], ["Se", 0.3632, 0.8686, 0.0013], ["Se", 0.3648, 0.87, 0.1384], ["W", 0.863, 0.5355, 0.0685], ["Se", 0.5294, 0.2023, 0.9998], ["Se", 0.5327, 0.2046, 0.1369], ["W", 0.03, 0.8694, 0.0689], ["Se", 0.697, 0.5363, 0.9992], ["Se", 0.6974, 0.5369, 0.1374], ["W", 0.0303, 0.3702, 0.0691], ["Se", 0.6963, 0.0355, 0.9998], ["Se", 0.6978, 0.0371, 0.1373], ["O", 0.6744, 0.7278, 0.7395], ["O", 0.3976, 0.9493, 0.3593], ["O", 0.8258, 0.3926, 0.5072], ["O", 0.9159, 0.7788, 0.6755], ["O", 0.733, 0.0049, 0.3508], ["O", 0.9484, 0.9541, 0.7832], ["O", 0.5998, 0.1246, 0.4387], ["O", 0.7601, 0.3251, 0.7552], ["Sc", 0.2195, 0.6886, 0.6937], ["O", 0.4478, 0.4287, 0.7282], ["O", 0.0649, 0.6478, 0.47], ["Ga", 0.9739, 0.927, 0.8561], ["O", 0.0976, 0.4613, 0.3878], ["O", 0.4201, 0.2046, 0.67], ["Ga", 0.6414, 0.317, 0.8114], ["O", 0.7015, 0.9706, 0.8661], ["Sc", 0.4613, 0.4367, 0.8153], ["O", 0.2413, 0.0584, 0.3575], ["Ga", 0.9261, 0.3658, 0.6776], ["Sc", 0.7649, 0.8726, 0.6761], ["O", 0.7575, 0.2568, 0.6459], ["Ga", 0.4536, 0.0743, 0.4947], ["Ga", 0.3288, 0.2206, 0.7317], ["Ga", 0.6829, 0.6329, 0.5813], ["O", 0.3152, 0.0452, 0.554], ["O", 0.3922, 0.1863, 0.4622], ["Sc", 0.5546, 0.0241, 0.8432], ["O", 0.5965, 0.1867, 0.5431], ["O", 0.8104, 0.82, 0.5901], ["O", 0.1994, 0.5813, 0.7724], ["O", 0.3999, 0.4463, 0.419], ["O", 0.3799, 0.0897, 0.2423], ["Ga", 0.678, 0.1141, 0.5925], ["Ga", 0.9156, 0.5924, 0.5214], ["Sc", 0.1472, 0.2777, 0.8657], ["Sc", 0.2771, 0.1917, 0.5278], ["Ga", 0.5318, 0.9074, 0.7397], ["O", 0.8193, 0.9385, 0.483], ["Ga", 0.3306, 0.0221, 0.6288], ["O", 0.0493, 0.0515, 0.5608], ["O", 0.1603, 0.9961, 0.656], ["Ga", 0.6982, 0.8721, 0.5434], ["O", 0.2657, 0.8259, 0.6228], ["Ga", 0.8825, 0.6095, 0.7047], ["Ga", 0.1706, 0.4227, 0.3244], ["O", 0.7007, 0.2266, 0.8559], ["O", 0.8856, 0.2077, 0.4316], ["O", 0.24, 0.7164, 0.875], ["O", 0.2107, 0.4527, 0.8957], ["Sc", 0.3159, 0.5984, 0.8425], ["O", 0.0144, 0.3251, 0.62], ["O", 0.0433, 0.5496, 0.5705], ["O", 0.2574, 0.3847, 0.7973], ["O", 0.8552, 0.6891, 0.4752], ["O", 0.4892, 0.8277, 0.8098], ["Sc", 0.9724, 0.8806, 0.4977], ["O", 0.5536, 0.584, 0.6347], ["O", 0.4317, 0.7807, 0.6897], ["Ga", 0.6284, 0.3629, 0.5366], ["Ga", 0.431, 0.7868, 0.4769], ["O", 0.5532, 0.9015, 0.5301], ["Sc", 0.2003, 0.488, 0.5844], ["Sc", 0.403, 0.3777, 0.6349], ["Ga", 0.7059, 0.3471, 0.3346], ["O", 0.06, 0.8133, 0.8631], ["O", 0.6132, 0.6789, 0.5202], ["Ga", 0.4768, 0.3396, 0.4188], ["Ga", 0.9396, 0.3583, 0.5526], ["Ga", 0.1923, 0.4171, 0.7312], ["Ga", 0.6114, 0.5674, 0.7066], ["O", 0.1838, 0.8087, 0.7429], ["O", 0.7589, 0.5276, 0.5699], ["O", 0.8305, 0.1642, 0.5469], ["O", 0.3251, 0.6814, 0.5568], ["O", 0.6684, 0.7047, 0.3963], ["Ga", 0.5807, 0.0149, 0.375], ["O", 0.0303, 0.787, 0.5572], ["Ga", 0.1342, 0.1018, 0.399], ["O", 0.1394, 0.2643, 0.363], ["O", 0.9318, 0.6915, 0.7745], ["Sc", 0.9615, 0.15, 0.494], ["O", 0.3316, 0.6188, 0.4455], ["Sc", 0.3013, 0.1024, 0.8486], ["O", 0.8267, 0.4126, 0.3946], ["O", 0.9454, 0.0133, 0.3875], ["Ga", 0.01, 0.5526, 0.4047], ["Ga", 0.6771, 0.6207, 0.4595], ["Sc", 0.8418, 0.6264, 0.8472], ["O", 0.5113, 0.0399, 0.6378], ["O", 0.5508, 0.8466, 0.4149], ["O", 0.6578, 0.4787, 0.833], ["O", 0.8044, 0.7797, 0.8673], ["O", 0.4674, 0.3389, 0.565], ["O", 0.3343, 0.8848, 0.4761], ["Sc", 0.0772, 0.1817, 0.6295], ["O", 0.2141, 0.2706, 0.6921], ["O", 0.5027, 0.6147, 0.8428], ["O", 0.9583, 0.2039, 0.8343], ["O", 0.1563, 0.2063, 0.4654], ["O", 0.0761, 0.7096, 0.361], ["O", 0.1224, 0.9547, 0.4492], ["Sc", 0.0722, 0.9017, 0.7345], ["Sc", 0.1099, 0.6821, 0.8093], ["O", 0.629, 0.1644, 0.3232], ["O", 0.9997, 0.5496, 0.6879], ["O", 0.3389, 0.5581, 0.3176], ["O", 0.9441, 0.5175, 0.845], ["Sc", 0.9142, 0.0995, 0.7583], ["Sc", 0.2049, 0.409, 0.4409], ["Sc", 0.4555, 0.8396, 0.611], ["O", 0.5371, 0.0656, 0.7582], ["O", 0.7075, 0.4843, 0.6924], ["Ga", 0.7694, 0.2717, 0.4475], ["O", 0.2157, 0.0723, 0.7726], ["O", 0.1167, 0.0794, 0.8825], ["Sc", 0.4221, 0.1203, 0.3197], ["O", 0.0042, 0.3187, 0.2874], ["O", 0.9404, 0.0413, 0.6793], ["O", 0.7202, 0.9715, 0.7402], ["O", 0.3915, 0.01, 0.8757], ["Sc", 0.6562, 0.7965, 0.8185], ["O", 0.4606, 0.2472, 0.7923], ["O", 0.0856, 0.3683, 0.5111], ["O", 0.3581, 0.2986, 0.8794], ["O", 0.6756, 0.9392, 0.617], ["O", 0.2458, 0.3278, 0.5838], ["Ga", 0.0069, 0.886, 0.6129], ["O", 0.5346, 0.3256, 0.3498], ["O", 0.2389, 0.522, 0.6664], ["Sc", 0.2245, 0.8905, 0.4009], ["O", 0.6237, 0.4388, 0.4658], ["O", 0.8257, 0.456, 0.282], ["Sc", 0.9233, 0.1669, 0.3551], ["Sc", 0.1886, 0.7486, 0.5423], ["Sc", 0.456, 0.6322, 0.3829], ["O", 0.994, 0.3105, 0.7361], ["Sc", 0.6013, 0.2113, 0.6987], ["Ga", 0.749, 0.895, 0.405], ["Sc", 0.89, 0.3339, 0.8173], ["H", 0.9581, 0.3677, 0.2769], ["H", 0.4224, 0.0485, 0.222], ["H", 0.7853, 0.4506, 0.2465], ["H", 0.0501, 0.6954, 0.3226], ["H", 0.7887, 0.0435, 0.8776], ["H", 0.2978, 0.8115, 0.8843], ["H", 0.3806, 0.3289, 0.9175], ["H", 0.1006, 0.8235, 0.8991]]}, "structure_after_r2scan": {"lattice_angstrom": [[11.424, 0.0, 0.0], [-5.712, 9.894, 0.0], [0.0, 0.0, 24.182]], "sites_fractional": [["W", 0.2944, 0.7697, 0.0643], ["Se", 0.9608, 0.4362, 0.9942], ["Se", 0.9608, 0.4364, 0.1331], ["W", 0.4598, 0.1032, 0.0641], ["Se", 0.1278, 0.77, 0.9955], ["Se", 0.127, 0.7699, 0.133], ["W", 0.2933, 0.2688, 0.0638], ["Se", 0.9573, 0.9339, 0.9955], ["Se", 0.9594, 0.9356, 0.1333], ["W", 0.4602, 0.6047, 0.0649], ["Se", 0.1257, 0.269, 0.9954], ["Se", 0.1271, 0.2698, 0.1328], ["W", 0.628, 0.9364, 0.0644], ["Se", 0.2949, 0.6045, 0.9949], ["Se", 0.2928, 0.603, 0.1337], ["W", 0.628, 0.4356, 0.0643], ["Se", 0.2934, 0.1019, 0.9949], ["Se", 0.2921, 0.1031, 0.1329], ["W", 0.792, 0.7681, 0.0643], ["Se", 0.4627, 0.4394, 0.9965], ["Se", 0.4601, 0.4356, 0.1332], ["W", 0.9592, 0.102, 0.0642], ["Se", 0.6264, 0.7696, 0.995], ["Se", 0.6271, 0.77, 0.134], ["W", 0.7939, 0.2701, 0.0639], ["Se", 0.4618, 0.9365, 0.9952], ["Se", 0.4608, 0.9365, 0.133], ["W", 0.9605, 0.6022, 0.0638], ["Se", 0.6266, 0.2694, 0.9947], ["Se", 0.6271, 0.2692, 0.1334], ["W", 0.1262, 0.9366, 0.0639], ["Se", 0.7938, 0.6022, 0.9946], ["Se", 0.7943, 0.6022, 0.1332], ["W", 0.1275, 0.4375, 0.0637], ["Se", 0.7935, 0.1031, 0.995], ["Se", 0.7941, 0.1038, 0.1334], ["O", 0.6514, 0.7124, 0.7403], ["O", 0.3769, 0.9337, 0.3608], ["O", 0.8011, 0.374, 0.5086], ["O", 0.889, 0.7586, 0.6769], ["O", 0.706, 0.9795, 0.352], ["O", 0.9247, 0.9365, 0.7848], ["O", 0.576, 0.1043, 0.442], ["O", 0.736, 0.3122, 0.7573], ["Sc", 0.1969, 0.6698, 0.6947], ["O", 0.4196, 0.4171, 0.7296], ["O", 0.0408, 0.6319, 0.4722], ["Ga", 0.9512, 0.9118, 0.8583], ["O", 0.0717, 0.4436, 0.3897], ["O", 0.3922, 0.1888, 0.6732], ["Ga", 0.6176, 0.3053, 0.8135], ["O", 0.6802, 0.9587, 0.8669], ["Sc", 0.4336, 0.4219, 0.8174], ["O", 0.2214, 0.0442, 0.3584], ["Ga", 0.9021, 0.3487, 0.6797], ["Sc", 0.7417, 0.8566, 0.6781], ["O", 0.7329, 0.24, 0.6485], ["Ga", 0.4303, 0.0553, 0.4973], ["Ga", 0.2972, 0.2077, 0.7355], ["Ga", 0.6583, 0.6155, 0.5826], ["O", 0.2903, 0.025, 0.5559], ["O", 0.3675, 0.1652, 0.4636], ["Sc", 0.5331, 0.0118, 0.8445], ["O", 0.5725, 0.1688, 0.546], ["O", 0.7845, 0.8027, 0.5917], ["O", 0.1826, 0.562, 0.7731], ["O", 0.3742, 0.4247, 0.4196], ["O", 0.4006, 0.0942, 0.2417], ["Ga", 0.6546, 0.0974, 0.5954], ["Ga", 0.8912, 0.5739, 0.5238], ["Sc", 0.1229, 0.2661, 0.8682], ["Sc", 0.2509, 0.1711, 0.5289], ["Ga", 0.5112, 0.8968, 0.74], ["O", 0.7941, 0.9198, 0.4843], ["Ga", 0.3062, 0.0057, 0.6314], ["O", 0.024, 0.0307, 0.5618], ["O", 0.1342, 0.9737, 0.6573], ["Ga", 0.6741, 0.8552, 0.5451], ["O", 0.2421, 0.8077, 0.6244], ["Ga", 0.8535, 0.5884, 0.7066], ["Ga", 0.1412, 0.4024, 0.326], ["O", 0.6754, 0.2122, 0.8571], ["O", 0.858, 0.1886, 0.4318], ["O", 0.2236, 0.7255, 0.8691], ["O", 0.1825, 0.4507, 0.885], ["Sc", 0.3051, 0.6125, 0.843], ["O", 0.9899, 0.3103, 0.6215], ["O", 0.0174, 0.5323, 0.572], ["O", 0.221, 0.3246, 0.7936], ["O", 0.8289, 0.6696, 0.4777], ["O", 0.4686, 0.8171, 0.8102], ["Sc", 0.9475, 0.8623, 0.4987], ["O", 0.5278, 0.5652, 0.6353], ["O", 0.4102, 0.7655, 0.6916], ["Ga", 0.6026, 0.3441, 0.5389], ["Ga", 0.4046, 0.7649, 0.4795], ["O", 0.528, 0.8816, 0.5319], ["Sc", 0.1761, 0.4702, 0.5853], ["Sc", 0.3751, 0.3582, 0.6365], ["Ga", 0.6862, 0.3324, 0.3361], ["O", 0.0317, 0.7937, 0.8625], ["O", 0.5882, 0.6607, 0.5215], ["Ga", 0.4517, 0.3187, 0.4202], ["Ga", 0.9147, 0.3406, 0.5542], ["Ga", 0.1698, 0.3974, 0.7334], ["Ga", 0.5839, 0.5514, 0.7075], ["O", 0.1553, 0.785, 0.7432], ["O", 0.7332, 0.5091, 0.5719], ["O", 0.8079, 0.1453, 0.5496], ["O", 0.2997, 0.6646, 0.5577], ["O", 0.6434, 0.684, 0.398], ["Ga", 0.5575, 0.9943, 0.3783], ["O", 0.0038, 0.7676, 0.5586], ["Ga", 0.1093, 0.0834, 0.3993], ["O", 0.109, 0.2436, 0.3642], ["O", 0.9027, 0.6707, 0.776], ["Sc", 0.9348, 0.132, 0.4938], ["O", 0.3072, 0.5975, 0.4476], ["Sc", 0.2781, 0.0929, 0.8495], ["O", 0.8038, 0.3994, 0.3969], ["O", 0.92, 0.9948, 0.3892], ["Ga", 0.9872, 0.5376, 0.4068], ["Ga", 0.6512, 0.6002, 0.4613], ["Sc", 0.8155, 0.6107, 0.8506], ["O", 0.4859, 0.0233, 0.6401], ["O", 0.5254, 0.8261, 0.4177], ["O", 0.631, 0.4645, 0.8362], ["O", 0.7804, 0.7664, 0.8686], ["O", 0.4407, 0.3187, 0.5665], ["O", 0.3103, 0.8662, 0.4777], ["Sc", 0.0492, 0.1642, 0.6287], ["O", 0.1874, 0.2513, 0.6897], ["O", 0.4792, 0.6032, 0.8409], ["O", 0.9311, 0.1851, 0.8368], ["O", 0.1305, 0.1871, 0.4663], ["O", 0.0553, 0.6951, 0.3632], ["O", 0.0977, 0.9369, 0.4501], ["Sc", 0.0472, 0.882, 0.7362], ["Sc", 0.0776, 0.6592, 0.8089], ["O", 0.6157, 0.1497, 0.329], ["O", 0.9744, 0.5316, 0.6911], ["O", 0.3103, 0.5369, 0.3206], ["O", 0.9161, 0.4996, 0.8469], ["Sc", 0.8952, 0.0849, 0.7601], ["Sc", 0.1795, 0.3893, 0.4419], ["Sc", 0.4313, 0.8227, 0.6128], ["O", 0.5174, 0.0543, 0.7593], ["O", 0.6771, 0.4636, 0.6948], ["Ga", 0.7441, 0.2553, 0.4481], ["O", 0.1945, 0.0493, 0.7728], ["O", 0.0949, 0.0654, 0.8827], ["Sc", 0.4062, 0.1052, 0.3212], ["O", 0.9753, 0.3002, 0.289], ["O", 0.9177, 0.025, 0.6805], ["O", 0.6991, 0.9567, 0.7423], ["O", 0.3657, 0.9957, 0.8741], ["Sc", 0.6378, 0.7854, 0.8188], ["O", 0.437, 0.2358, 0.794], ["O", 0.0586, 0.3488, 0.5121], ["O", 0.3315, 0.2893, 0.883], ["O", 0.6509, 0.9233, 0.6191], ["O", 0.219, 0.3086, 0.5832], ["Ga", 0.9812, 0.866, 0.6144], ["O", 0.5141, 0.3081, 0.3517], ["O", 0.216, 0.5027, 0.6673], ["Sc", 0.204, 0.8765, 0.4024], ["O", 0.597, 0.4186, 0.468], ["O", 0.806, 0.4358, 0.2828], ["Sc", 0.8933, 0.1456, 0.355], ["Sc", 0.1645, 0.7335, 0.5437], ["Sc", 0.4308, 0.612, 0.3845], ["O", 0.9703, 0.2942, 0.7381], ["Sc", 0.5765, 0.2018, 0.7008], ["Ga", 0.7242, 0.8734, 0.4066], ["Sc", 0.8653, 0.3167, 0.8194], ["H", 0.9279, 0.3476, 0.2777], ["H", 0.4633, 0.0747, 0.2231], ["H", 0.7664, 0.4386, 0.2481], ["H", 0.0306, 0.682, 0.3247], ["H", 0.769, 0.0347, 0.8751], ["H", 0.2763, 0.8254, 0.8728], ["H", 0.3706, 0.3234, 0.9191], ["H", 0.0835, 0.8067, 0.8961]]}, "definitions": "The barrier for holes is the channel's valence edge less the insulator's, and that for electrons is the insulator's conduction edge less the channel's. By our own rule, the glass's valence edge passes over one filled level for every 20 anions, which in oxides usually puts it 0.2 to 0.7 eV under the highest, and with nitrogen can put it further. Its conduction edge passes over up to as many empty levels that are spread over fewer than ten atoms.", "run_times": ["r²SCAN and HSE06 on the channel in our DFT code, 2 runs (3 to 12 atoms): 24 to 45 s each on 16 vCPUs (AMD EPYC, Intel Xeon).", "melt, quench and vibrations of the glass with PET-MAD, 6 runs (115 atoms): 1,742 to 2,979 s each on 4 vCPUs (AMD EPYC, Intel Xeon).", "r²SCAN relaxation of the glass in our DFT code, 6 runs (115 atoms): 110 to 466 s each on 16 vCPUs (AMD EPYC, Intel Xeon).", "levels of the glass in our DFT code, once with HSE06 and twice with dielectric-dependent PBE0, 6 runs (115 atoms): 327 to 579 s each on 16 vCPUs (AMD EPYC).", "melt and quench of the film with PET-MAD, 16 runs (147 atoms): 1,223 to 2,974 s each on 4 vCPUs (AMD EPYC, Intel Xeon).", "relaxation of the sheet on the film with PET-MAD and D3, 16 runs (183 atoms): 375 to 988 s each on 4 vCPUs (AMD EPYC, Intel Xeon).", "r²SCAN+rVV10 relaxation of the stack in our DFT code, 16 runs (183 atoms): 73 to 356 s each on 16 vCPUs (AMD EPYC, Intel Xeon)."]}